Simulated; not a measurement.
{"material": "amorphous Al₀.₆Sc₀.₄O₁.₂₉N₀.₁₄ on monolayer WS₂", "family": "amorphous insulators on monolayer channels", "design": {"channel": "WS2", "host": "Al", "guest": "Sc", "share": 0.4, "nitrogen": 0.1}, "what": "one periodic stack of amorphous Al₀.₆Sc₀.₄O₁.₂₉N₀.₁₄ and monolayer WS₂, with two interfaces", "formula": "Al33Sc22W12H8N9O73S24", "method": "A stack is periodic, with one perfect trigonal prismatic sheet of 12 formula units between the two faces of a film of the insulator. The film was melted and quenched alone by the learned potential PET-MAD, with every mass set to 25 u, and four hydrogens on each face, which extra anions balance (two H₂O in an oxide). Restraints kept it within 21 Å, the anions apart, and each hydrogen on an anion near its face. That potential, with D3's dispersion, laid the sheet on the film and set the stack's height. Then r²SCAN+rVV10 relaxed its atoms for up to about eight steps at Γ, and r²SCAN at one other k-point lined up the sheet and the film's middle by the potentials at their atoms. The insulator's edges are medians over 6 cells of the glass alone, which PET-MAD quenched and r²SCAN relaxed. They are from PBE0 with 1/ε∞ of exact exchange, in one snapshot of PET-MAD's zero-point and 300 K vibrations. The sheet is cut from the 2H crystal, as r²SCAN+rVV10 relaxes that. Its edges are the free sheet's in HSE06, each moved as spin–orbit coupling moves r²SCAN's. The code is our DFT code, but for the crystal, the spin–orbit shifts and the glass's ε∞, which are VASP's.", "check_against_measurements": {"summary": "This method failed its check, against 20 barriers for holes by photoemission on MoS₂ and WS₂ of one or more layers. A change of insulator was 1.31 eV off (root mean square), where 0.5 was allowed and predicting no change gives 1.28. The values were 1.0 eV off, and the worst, one each of TiO₂ and ZnO, 2.5 eV. Three changes of channel on silica were 0.95 eV off, against 0.57. Six conduction edges by internal photoemission were from 0.4 eV too low to 1.4 eV too high. These figures are from before hydrogen was tethered to the anions in the melt. The channel's gap, which the barrier for electrons subtracts, is unchecked, as are the density, the permittivity and the bonds.", "properties": {}}, "caveats": ["The barriers rest on the dipoles of the film's faces, which the potential and the assumed amount of hydrogen set, and the standard errors leave that out. The potential feels no long-range field, and nothing keeps a film unpolarised. So a stack's barriers are for the film's middle, between faces whose own can differ by 2 eV. An insulator that is grown on a sheet may meet it quite differently, and its screening of the sheet's gap isn't included.", "A stack has a gap if r²SCAN gives it over 0.3 eV at its one k-point. The others are averaged in, and the mean is unsound if they are the majority.", "By our own rule, a cell is partly crystallised if its cations' strongest Bragg peak is over half a perfect crystal's. Glassy ones have 0.15 to 0.4 of it, and some lie between.", "The hybrid's gaps of these glasses can miss those of real films by about 2 eV either way. Silica's is 9.9 eV against a measured 8.9 (Afanas'ev and Stesmans, 2000).", "The quick quench leaves defects in some films, such as molecules of water, or silicon with under four anions."], "against_photoemission": "This very pair wasn't compared. In the check's Al₂O₃ on monolayer WS₂, the barrier for holes is 0.32 eV above one group's measured value. Nitrogen moves the valence edge, and this design may miss by another amount.", "this_stack": {"electron_barrier_ev": 2.216, "hole_barrier_ev": 1.621, "r2scan_gap_at_one_k_point_ev": 1.579}, "mean_of_all_stacks": {"electron_barrier_ev": 2.027, "hole_barrier_ev": 1.811, "percent_with_a_gap": 100.0}, "partly_crystallised": false, "strongest_bragg_peak_of_the_cations": 0.212, "closest_pair_across_without_hydrogen": {"atoms": "S–O", "angstrom": 2.93}, "hydrogens_on_no_anion": 0, "oxygens_with_two_or_more_hydrogens": 0, "quench_ps": 15.0, "structure_from_learned_potential": {"lattice_angstrom": [[10.97, 0.0, 0.0], [-5.485, 9.5, 0.0], [0.0, 0.0, 24.741]], "sites_fractional": [["W", 0.1999, 0.6985, 0.0554], ["S", 0.867, 0.3649, 0.992], ["S", 0.8655, 0.3661, 0.1176], ["W", 0.367, 0.0315, 0.0565], ["S", 0.0338, 0.6994, 0.9921], ["S", 0.0326, 0.6981, 0.1185], ["W", 0.2007, 0.1992, 0.0564], ["S", 0.867, 0.8666, 0.9923], ["S", 0.866, 0.8659, 0.1183], ["W", 0.3665, 0.5325, 0.0553], ["S", 0.0355, 0.2011, 0.9935], ["S", 0.0326, 0.1988, 0.1186], ["W", 0.5325, 0.865, 0.0554], ["S", 0.1997, 0.5319, 0.9919], ["S", 0.2003, 0.5326, 0.1183], ["W", 0.5335, 0.3652, 0.0556], ["S", 0.2017, 0.0327, 0.9941], ["S", 0.199, 0.0317, 0.1195], ["W", 0.6992, 0.6982, 0.055], ["S", 0.3669, 0.3653, 0.993], ["S", 0.3666, 0.3662, 0.1189], ["W", 0.8664, 0.0328, 0.0552], ["S", 0.5329, 0.6992, 0.9919], ["S", 0.5333, 0.6989, 0.1184], ["W", 0.6989, 0.1986, 0.0554], ["S", 0.3665, 0.8658, 0.9926], ["S", 0.3665, 0.8642, 0.1192], ["W", 0.866, 0.5325, 0.0549], ["S", 0.5319, 0.1975, 0.9924], ["S", 0.5335, 0.1992, 0.1191], ["W", 0.0332, 0.865, 0.0559], ["S", 0.6992, 0.5316, 0.9918], ["S", 0.7001, 0.5328, 0.1183], ["W", 0.0339, 0.3666, 0.0556], ["S", 0.6987, 0.0323, 0.9925], ["S", 0.7001, 0.0323, 0.1183], ["O", 0.9025, 0.4137, 0.6687], ["O", 0.716, 0.1613, 0.7017], ["Al", 0.8933, 0.4506, 0.8378], ["Al", 0.9454, 0.0943, 0.7597], ["O", 0.5843, 0.7415, 0.6694], ["Al", 0.7727, 0.3236, 0.3545], ["O", 0.2516, 0.6951, 0.808], ["Sc", 0.2722, 0.3617, 0.5885], ["Sc", 0.7181, 0.0065, 0.5248], ["O", 0.3651, 0.0969, 0.6681], ["Sc", 0.8082, 0.5297, 0.6907], ["Al", 0.4749, 0.7357, 0.612], ["Al", 0.8826, 0.3216, 0.7322], ["O", 0.9924, 0.3343, 0.51], ["Al", 0.2832, 0.6069, 0.3445], ["Sc", 0.0627, 0.25, 0.862], ["O", 0.6093, 0.3765, 0.7092], ["O", 0.0305, 0.7, 0.6873], ["O", 0.3624, 0.5136, 0.736], ["O", 0.567, 0.0753, 0.797], ["O", 0.3516, 0.0053, 0.2608], ["Sc", 0.7414, 0.5283, 0.4311], ["O", 0.5144, 0.9046, 0.4472], ["O", 0.2257, 0.8391, 0.4816], ["N", 0.7734, 0.4883, 0.3429], ["Al", 0.1447, 0.7216, 0.5404], ["O", 0.3762, 0.0679, 0.5557], ["Al", 0.1944, 0.3799, 0.6964], ["O", 0.4533, 0.6315, 0.3551], ["N", 0.5291, 0.4438, 0.4386], ["O", 0.0485, 0.3765, 0.2168], ["O", 0.544, 0.8256, 0.5487], ["Al", 0.1799, 0.5108, 0.8027], ["Al", 0.4566, 0.275, 0.4064], ["Al", 0.0181, 0.8253, 0.7283], ["O", 0.5675, 0.474, 0.8056], ["O", 0.8117, 0.1242, 0.5991], ["O", 0.7486, 0.9595, 0.3411], ["Al", 0.1667, 0.0474, 0.3893], ["O", 0.6159, 0.2643, 0.395], ["O", 0.039, 0.4294, 0.8513], ["O", 0.8592, 0.8786, 0.6259], ["O", 0.042, 0.1869, 0.314], ["Sc", 0.124, 0.5974, 0.6541], ["O", 0.0758, 0.6624, 0.3203], ["Sc", 0.5715, 0.2577, 0.5292], ["O", 0.8828, 0.7773, 0.3], ["N", 0.7208, 0.7329, 0.4032], ["O", 0.8802, 0.0839, 0.8911], ["O", 0.078, 0.1918, 0.7115], ["O", 0.798, 0.9698, 0.7213], ["O", 0.7307, 0.65, 0.5069], ["O", 0.4412, 0.6247, 0.4636], ["Sc", 0.7277, 0.1252, 0.8592], ["Al", 0.914, 0.9484, 0.8683], ["O", 0.1069, 0.2823, 0.4168], ["Al", 0.0232, 0.3226, 0.2824], ["O", 0.3115, 0.3051, 0.665], ["Al", 0.8281, 0.8527, 0.3476], ["Al", 0.6712, 0.0269, 0.7504], ["O", 0.5626, 0.9061, 0.8689], ["O", 0.0507, 0.9073, 0.8848], ["Al", 0.3702, 0.9546, 0.3238], ["Al", 0.8409, 0.317, 0.4766], ["Sc", 0.8812, 0.839, 0.4606], ["Al", 0.7604, 0.8105, 0.6867], ["O", 0.9922, 0.7567, 0.5359], ["O", 0.2541, 0.4081, 0.8256], ["Sc", 0.0741, 0.1672, 0.4934], ["O", 0.8063, 0.6016, 0.6154], ["O", 0.2052, 0.821, 0.6037], ["Al", 0.4256, 0.7617, 0.4934], ["O", 0.8567, 0.2679, 0.3096], ["Al", 0.5551, 0.088, 0.428], ["Al", 0.5358, 0.5993, 0.4088], ["O", 0.2663, 0.3628, 0.508], ["Sc", 0.9074, 0.1417, 0.3758], ["O", 0.103, 0.143, 0.5751], ["N", 0.7789, 0.4316, 0.5022], ["O", 0.3019, 0.9162, 0.8542], ["Al", 0.196, 0.2977, 0.3529], ["O", 0.5128, 0.8442, 0.7596], ["O", 0.2365, 0.9383, 0.3696], ["Sc", 0.501, 0.2997, 0.6439], ["O", 0.4293, 0.568, 0.585], ["O", 0.8617, 0.2946, 0.4089], ["Sc", 0.5927, 0.2903, 0.7905], ["O", 0.7644, 0.7981, 0.8486], ["O", 0.4453, 0.2119, 0.8538], ["Sc", 0.974, 0.0873, 0.634], ["O", 0.0913, 0.4411, 0.7391], ["Sc", 0.764, 0.6477, 0.8102], ["O", 0.636, 0.2438, 0.6041], ["Sc", 0.192, 0.4711, 0.4703], ["O", 0.1996, 0.5937, 0.4075], ["Al", 0.6641, 0.1163, 0.6349], ["O", 0.6758, 0.1519, 0.4887], ["Sc", 0.2372, 0.0667, 0.8361], ["Al", 0.3889, 0.4032, 0.7867], ["Sc", 0.9943, 0.7988, 0.6169], ["O", 0.5326, 0.0283, 0.3591], ["Al", 0.8303, 0.5877, 0.5446], ["O", 0.4883, 0.3629, 0.5666], ["Al", 0.3622, 0.9793, 0.6174], ["N", 0.8674, 0.0125, 0.4815], ["O", 0.5081, 0.9544, 0.6295], ["O", 0.1295, 0.8838, 0.7824], ["O", 0.0285, 0.0629, 0.8136], ["Al", 0.4448, 0.696, 0.7162], ["O", 0.8231, 0.4252, 0.7697], ["N", 0.3029, 0.2203, 0.366], ["O", 0.086, 0.9734, 0.6834], ["O", 0.3206, 0.2167, 0.7671], ["O", 0.4294, 0.1339, 0.4567], ["Al", 0.4313, 0.8862, 0.8193], ["O", 0.1999, 0.192, 0.8917], ["Sc", 0.1559, 0.7496, 0.4058], ["Al", 0.9178, 0.664, 0.3344], ["O", 0.3343, 0.6898, 0.6632], ["Al", 0.2806, 0.0153, 0.4954], ["O", 0.956, 0.6972, 0.4096], ["O", 0.3531, 0.785, 0.3283], ["O", 0.0259, 0.5662, 0.5799], ["O", 0.2542, 0.6493, 0.5201], ["O", 0.193, 0.4412, 0.3155], ["O", 0.734, 0.3129, 0.8631], ["Sc", 0.9506, 0.359, 0.5912], ["O", 0.982, 0.9762, 0.3844], ["Al", 0.1393, 0.7689, 0.8301], ["N", 0.1258, 0.3952, 0.6301], ["Sc", 0.5134, 0.5262, 0.5178], ["O", 0.1496, 0.0394, 0.4649], ["N", 0.8225, 0.72, 0.7322], ["N", 0.8552, 0.1806, 0.7882], ["Sc", 0.5542, 0.8534, 0.3681], ["Al", 0.242, 0.1391, 0.7014], ["O", 0.9572, 0.6346, 0.8405], ["H", 0.9677, 0.3593, 0.1959], ["H", 0.1278, 0.7188, 0.2897], ["H", 0.6883, 0.4699, 0.3203], ["H", 0.4054, 0.0048, 0.2304], ["H", 0.6005, 0.8427, 0.87], ["H", 0.069, 0.8938, 0.9217], ["H", 0.2802, 0.2615, 0.9119], ["H", 0.4894, 0.215, 0.8879]]}, "structure_after_r2scan": {"lattice_angstrom": [[10.97, 0.0, 0.0], [-5.485, 9.5, 0.0], [0.0, 0.0, 24.741]], "sites_fractional": [["W", 0.2193, 0.7377, 0.0566], ["S", 0.8854, 0.405, 0.9925], ["S", 0.8842, 0.4048, 0.1186], ["W", 0.3852, 0.0705, 0.0573], ["S", 0.0528, 0.7377, 0.9934], ["S", 0.0514, 0.737, 0.1199], ["W", 0.2187, 0.2373, 0.0562], ["S", 0.8849, 0.904, 0.9932], ["S", 0.8845, 0.9054, 0.1195], ["W", 0.3851, 0.5714, 0.0561], ["S", 0.0536, 0.24, 0.9926], ["S", 0.0517, 0.2374, 0.119], ["W", 0.5516, 0.9043, 0.0562], ["S", 0.219, 0.572, 0.9925], ["S", 0.2187, 0.5707, 0.1199], ["W", 0.552, 0.4046, 0.0561], ["S", 0.2199, 0.0699, 0.9941], ["S", 0.2181, 0.0712, 0.1206], ["W", 0.7179, 0.7373, 0.0561], ["S", 0.3854, 0.4046, 0.9928], ["S", 0.3851, 0.4045, 0.1196], ["W", 0.8854, 0.0721, 0.0554], ["S", 0.5516, 0.7378, 0.9926], ["S", 0.5517, 0.7376, 0.1197], ["W", 0.7178, 0.2379, 0.0559], ["S", 0.3851, 0.9047, 0.9932], ["S", 0.3857, 0.9036, 0.1204], ["W", 0.8844, 0.5714, 0.0559], ["S", 0.5502, 0.2366, 0.993], ["S", 0.5526, 0.2386, 0.12], ["W", 0.0521, 0.9045, 0.0569], ["S", 0.718, 0.5711, 0.9923], ["S", 0.7183, 0.5713, 0.1196], ["W", 0.0526, 0.4053, 0.0561], ["S", 0.7168, 0.0715, 0.9925], ["S", 0.7193, 0.0719, 0.1193], ["O", 0.899, 0.4056, 0.6682], ["O", 0.7139, 0.155, 0.7021], ["Al", 0.8926, 0.4435, 0.8378], ["Al", 0.9421, 0.0848, 0.759], ["O", 0.5782, 0.7309, 0.6695], ["Al", 0.7625, 0.3063, 0.3542], ["O", 0.2513, 0.6866, 0.8064], ["Sc", 0.2661, 0.3492, 0.5873], ["Sc", 0.7095, 0.9927, 0.5268], ["O", 0.3575, 0.0865, 0.668], ["Sc", 0.8037, 0.5202, 0.6905], ["Al", 0.4671, 0.7215, 0.612], ["Al", 0.8807, 0.3133, 0.7318], ["O", 0.9853, 0.3187, 0.5091], ["Al", 0.2796, 0.5994, 0.344], ["Sc", 0.0607, 0.2432, 0.8601], ["O", 0.6045, 0.3645, 0.7096], ["O", 0.0241, 0.6903, 0.687], ["O", 0.3568, 0.505, 0.7357], ["O", 0.5651, 0.0681, 0.7972], ["O", 0.3536, 0.0029, 0.2608], ["Sc", 0.7355, 0.5152, 0.4306], ["O", 0.5054, 0.8923, 0.4463], ["O", 0.2245, 0.8282, 0.4819], ["N", 0.7705, 0.4748, 0.3423], ["Al", 0.1394, 0.7107, 0.54], ["O", 0.3685, 0.0559, 0.5563], ["Al", 0.1896, 0.3716, 0.6951], ["O", 0.4489, 0.6238, 0.3559], ["N", 0.523, 0.4335, 0.439], ["O", 0.0399, 0.3871, 0.218], ["O", 0.5314, 0.813, 0.5491], ["Al", 0.1798, 0.5024, 0.8012], ["Al", 0.4491, 0.2641, 0.4069], ["Al", 0.0138, 0.8164, 0.7281], ["O", 0.5645, 0.4646, 0.805], ["O", 0.8055, 0.1156, 0.5997], ["O", 0.7433, 0.9457, 0.3398], ["Al", 0.1602, 0.036, 0.3892], ["O", 0.6085, 0.2544, 0.3957], ["O", 0.0387, 0.4224, 0.8502], ["O", 0.8526, 0.8682, 0.6259], ["O", 0.0406, 0.1802, 0.3102], ["Sc", 0.1176, 0.5884, 0.6523], ["O", 0.0724, 0.65, 0.3202], ["Sc", 0.5647, 0.2459, 0.529], ["O", 0.8796, 0.7661, 0.3008], ["N", 0.7172, 0.72, 0.4039], ["O", 0.8804, 0.0792, 0.892], ["O", 0.0737, 0.1837, 0.711], ["O", 0.7933, 0.9607, 0.7213], ["O", 0.7276, 0.6354, 0.5076], ["O", 0.4355, 0.6144, 0.4642], ["Sc", 0.7264, 0.1182, 0.8592], ["Al", 0.9101, 0.9421, 0.8684], ["O", 0.0991, 0.2712, 0.415], ["Al", 0.0221, 0.3195, 0.2818], ["O", 0.3063, 0.2966, 0.6649], ["Al", 0.8232, 0.8398, 0.3484], ["Al", 0.6686, 0.0194, 0.7502], ["O", 0.561, 0.8986, 0.8691], ["O", 0.0485, 0.9079, 0.8864], ["Al", 0.3671, 0.9481, 0.3239], ["Al", 0.8322, 0.2989, 0.4764], ["Sc", 0.8762, 0.8242, 0.4624], ["Al", 0.7545, 0.8008, 0.6869], ["O", 0.9883, 0.7482, 0.5353], ["O", 0.2537, 0.4008, 0.8254], ["Sc", 0.0654, 0.1538, 0.4928], ["O", 0.801, 0.5915, 0.6155], ["O", 0.1996, 0.8074, 0.604], ["Al", 0.415, 0.7496, 0.493], ["O", 0.8542, 0.2584, 0.3094], ["Al", 0.5498, 0.0774, 0.4284], ["Al", 0.5314, 0.5908, 0.4095], ["O", 0.2597, 0.3498, 0.5071], ["Sc", 0.9023, 0.1307, 0.3713], ["O", 0.0978, 0.1317, 0.5751], ["N", 0.7749, 0.4179, 0.5019], ["O", 0.2985, 0.9063, 0.8538], ["Al", 0.1916, 0.2872, 0.3514], ["O", 0.5106, 0.8374, 0.7595], ["O", 0.2318, 0.9281, 0.3695], ["Sc", 0.4945, 0.2897, 0.6437], ["O", 0.4233, 0.5553, 0.5854], ["O", 0.844, 0.2669, 0.4089], ["Sc", 0.592, 0.2829, 0.7893], ["O", 0.7604, 0.7892, 0.8507], ["O", 0.4424, 0.2026, 0.8525], ["Sc", 0.9676, 0.0781, 0.6333], ["O", 0.0869, 0.4309, 0.7386], ["Sc", 0.7606, 0.6391, 0.8114], ["O", 0.6297, 0.2347, 0.6045], ["Sc", 0.1862, 0.4577, 0.4693], ["O", 0.1966, 0.5845, 0.4071], ["Al", 0.6587, 0.1084, 0.6356], ["O", 0.6668, 0.1372, 0.4902], ["Sc", 0.233, 0.0574, 0.836], ["Al", 0.386, 0.3947, 0.7853], ["Sc", 0.9876, 0.7897, 0.6161], ["O", 0.5307, 0.0211, 0.3587], ["Al", 0.8295, 0.574, 0.545], ["O", 0.4818, 0.351, 0.5662], ["Al", 0.3559, 0.9679, 0.618], ["N", 0.86, 0.9948, 0.4857], ["O", 0.5034, 0.9468, 0.6309], ["O", 0.1262, 0.8745, 0.782], ["O", 0.0239, 0.0527, 0.8133], ["Al", 0.4395, 0.6881, 0.7162], ["O", 0.8209, 0.4167, 0.7699], ["N", 0.2963, 0.2084, 0.3657], ["O", 0.0794, 0.9643, 0.6835], ["O", 0.3135, 0.2075, 0.7668], ["O", 0.4227, 0.1223, 0.4571], ["Al", 0.4305, 0.8794, 0.8191], ["O", 0.2022, 0.1912, 0.8908], ["Sc", 0.1524, 0.7398, 0.4057], ["Al", 0.9137, 0.651, 0.334], ["O", 0.3276, 0.6784, 0.6633], ["Al", 0.2745, 0.0033, 0.4956], ["O", 0.9524, 0.6856, 0.4094], ["O", 0.3492, 0.7777, 0.3274], ["O", 0.0138, 0.5552, 0.5784], ["O", 0.2439, 0.633, 0.5203], ["O", 0.1912, 0.434, 0.315], ["O", 0.7338, 0.3056, 0.8635], ["Sc", 0.943, 0.3476, 0.5902], ["O", 0.9764, 0.9693, 0.3841], ["Al", 0.1397, 0.7589, 0.8278], ["N", 0.1188, 0.3845, 0.6288], ["Sc", 0.5109, 0.5172, 0.5182], ["O", 0.1416, 0.0242, 0.4648], ["N", 0.8178, 0.7115, 0.7332], ["N", 0.8535, 0.172, 0.7887], ["Sc", 0.5491, 0.844, 0.3671], ["Al", 0.2351, 0.1301, 0.701], ["O", 0.9572, 0.6281, 0.8407], ["H", 0.9544, 0.3799, 0.2047], ["H", 0.1249, 0.7053, 0.2895], ["H", 0.6826, 0.4561, 0.3215], ["H", 0.4146, 0.0086, 0.2321], ["H", 0.5988, 0.8352, 0.8705], ["H", 0.0528, 0.8654, 0.9198], ["H", 0.2918, 0.271, 0.9003], ["H", 0.4872, 0.2025, 0.886]]}, "definitions": "The barrier for holes is the channel's valence edge less the insulator's, and that for electrons is the insulator's conduction edge less the channel's. By our own rule, the glass's valence edge passes over one filled level for every 20 anions, which in oxides usually puts it 0.2 to 0.7 eV under the highest, and with nitrogen can put it further. Its conduction edge passes over up to as many empty levels that are spread over fewer than ten atoms.", "run_times": ["r²SCAN and HSE06 on the channel in our DFT code, 2 runs (3 to 12 atoms): 22 to 28 s each on 16 vCPUs (AMD EPYC, Intel Xeon).", "melt, quench and vibrations of the glass with PET-MAD, 6 runs (119 atoms): 2,508 to 2,598 s each on 4 vCPUs (AMD EPYC).", "r²SCAN relaxation of the glass in our DFT code, 6 runs (119 atoms): 114 to 399 s each on 16 vCPUs (AMD EPYC).", "levels of the glass in our DFT code, once with HSE06 and twice with dielectric-dependent PBE0, 6 runs (119 atoms): 229 to 362 s each on 16 vCPUs (AMD EPYC).", "melt and quench of the film with PET-MAD, 16 runs (145 atoms): 1,000 to 2,717 s each on 4 vCPUs (AMD EPYC, Intel Xeon).", "relaxation of the sheet on the film with PET-MAD and D3, 16 runs (181 atoms): 473 to 828 s each on 4 vCPUs (AMD EPYC).", "r²SCAN+rVV10 relaxation of the stack in our DFT code, 16 runs (181 atoms): 80 to 136 s each on 16 vCPUs (AMD EPYC, Intel Xeon)."]}